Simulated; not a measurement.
{"formula": "C15H16N2", "space_group": "P-1", "property": "orbital make-up of the electronic states", "method": {"name": "r²SCAN+rVV10, with Löwdin's projections of the states", "program": "our DFT code", "known_error": "In our tests on 61 crystals, our DFT code and VASP agreed within 0.05 eV on a centre and 1 point on a share nine times in ten, but another choice of orbitals often changes a share by 10 to 60% of itself, and typically moves a centre by 0.1 eV, or by 0.3 for an early metal's d and 0.7 for a metal's p."}, "notes": ["Our DFT code projects the states on free atoms' orbitals, made orthogonal by Löwdin's method, and our own script averages over energy, so counts and shares are approximate.", "A shell's centre is the mean energy of the middle 80% of its filled states, over all its element's atoms, and its marks are the means around their 10% and 90% points. Its count includes its share of the bonds, so a formally empty shell has one too.", "Energies are from the valence-band top, and states are counted down to −12 eV. A shell may have gaps between its marks, so its centre is a mean and needn't be a level. Weight in a distant band can pull a mark far out, and the centre too.", "The shares of the highest filled and the lowest empty state are means over any states that are degenerate with them. Those within 0.3 eV can differ, since a flatter band nearby can outweigh that state.", "The rest of the states lies in shells that aren't named, such as most elements' outer s, or in no orbital, as between the atoms.", "The remaining notes are on the crystal's structure and ground state.", "In a crystal of molecules, the gap in r²SCAN+rVV10 was typically 35 to 45% narrower than by G₀W₀ in our tests."], "caution": "Some of these results are doubtful; see the notes after them.", "values": {"filled_shells": {"C 2p": {"electrons_per_atom": 2.8, "centre_eV": -5.15, "lower_mark_eV": -9.5, "upper_mark_eV": -1.4}, "H 1s": {"electrons_per_atom": 0.7, "centre_eV": -6.0, "lower_mark_eV": -10.3, "upper_mark_eV": -3.4}, "N 2p": {"electrons_per_atom": 3.6, "centre_eV": -5.18, "lower_mark_eV": -10.3, "upper_mark_eV": -0.8}}, "shares_within_0.3_eV_of_the_valence_band_top_percent": {"C 2p": 59, "N 2p": 36, "H 1s": 3, "the rest": 2}, "shares_within_0.3_eV_of_the_conduction_band_bottom_percent": {"C 2p": 77, "N 2p": 13, "H 1s": 3, "the rest": 7}, "shares_of_the_highest_filled_state_percent": {"C 2p": 57, "N 2p": 38, "H 1s": 3, "the rest": 1}, "shares_of_the_lowest_empty_state_percent": {"C 2p": 77, "N 2p": 13, "H 1s": 3, "the rest": 7}}, "structure": {"cell": {"a": 5.883, "b": 9.888, "c": 10.137, "alpha": 86.43, "beta": 83.13, "gamma": 83.77}, "sites": [["C", "2i", 0.0094, 0.0685, 0.2874], ["C", "2i", 0.0594, 0.2009, 0.9119], ["C", "2i", 0.0859, 0.2487, 0.4712], ["C", "2i", 0.1043, 0.4287, 0.8146], ["C", "2i", 0.1234, 0.808, 0.5141], ["C", "2i", 0.1262, 0.5343, 0.1407], ["C", "2i", 0.1568, 0.8997, 0.6072], ["C", "2i", 0.1739, 0.7627, 0.0479], ["C", "2i", 0.1947, 0.2951, 0.8438], ["C", "2i", 0.2165, 0.1271, 0.2725], ["C", "2i", 0.2477, 0.5285, 0.7355], ["C", "2i", 0.2552, 0.217, 0.3669], ["C", "2i", 0.2639, 0.6279, 0.0738], ["C", "2i", 0.3052, 0.7714, 0.402], ["C", "2i", 0.4605, 0.8283, 0.8906], ["H", "2i", 0.0199, 1.0033, 0.7836], ["H", "2i", 0.1337, 0.0982, 0.9355], ["H", "2i", 0.1189, 0.3172, 0.5447], ["H", "2i", 0.1983, 0.43, 0.1599], ["H", "2i", 0.2451, 0.52, 0.6284], ["H", "2i", 0.2296, 0.7613, 0.3103], ["H", "2i", 0.1814, 0.6331, 0.7574], ["H", "2i", 0.3148, 0.9488, 0.5964], ["H", "2i", 0.4036, 0.6735, 0.4238], ["H", "2i", 0.3749, 0.264, 0.8131], ["H", "2i", 0.3534, 0.0102, 0.1111], ["H", "2i", 0.4181, 0.26, 0.3613], ["H", "2i", 0.4276, 0.5105, 0.7549], ["H", "2i", 0.4275, 0.8479, 0.384], ["H", "2i", 0.4454, 0.5987, 0.045], ["H", "2i", 0.4636, 0.731, 0.8448], ["N", "2i", 0.3117, 0.8628, 0.9901], ["N", "2i", 0.3795, 0.0913, 0.1645]], "relaxed_in": "r²SCAN+rVV10", "starting_structure": "a measured one from the Crystallography Open Database"}, "ground_state": {"method": "r²SCAN+rVV10", "program": "our DFT code", "energy_above_hull_meV_per_atom": 139, "magnetic_order": "none"}, "notes_on_the_results": {"notes": ["What a shell has below the lowest energy that is counted, as in the 2s bands of N, O and F, is left out, so its count can be short. That limit may run through a band here, so the marks and centres of H 1s and N 2p may depend on it.", "The remaining notes are on the crystal's structure and ground state.", "Its volume ends 9% smaller than in the measured structure from which it began. The calculation leaves out thermal and zero-point expansion."]}, "run_times": {"this_property": ["Our DFT code, r²SCAN+rVV10 single point with density of states (66 atoms, 45 k-points, 360-point k-mesh for the density of states): 2.1 min on 16 vCPUs (AMD EPYC)."]}}